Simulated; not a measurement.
{"formula": "Rb2SeBr4Cl2", "space_group": "I4/mmm", "property": "relaxed structure and formation energy", "method": {"name": "r²SCAN+rVV10", "program": "dft"}, "notes": ["The hull is built from a list of measured and predicted phases of these elements, in the same method. Most of those were relaxed by a learned potential and then loosely by DFT, which in a few left the potential's cell as it was.", "The formation energy is relative to bcc Rb, trigonal Se, solid Br₂ and Cl₂ molecules.", "Our list of phases has no other structure of this formula, so none was compared.", "The gap of a halide in r²SCAN+rVV10 is typically 25 to 35% too narrow, by our tests."], "structure": {"cell": {"a": 7.32, "c": 10.201}, "sites": [["Rb", "4d", 0, 0.5, 0.25], ["Se", "2a", 0, 0, 0], ["Br", "8h", 0.2489, 0.2489, 0], ["Cl", "4e", 0, 0, 0.2369]], "relaxed_in": "r²SCAN+rVV10", "before_relaxation": {"source": "a calculated one, made by putting other elements into a structure from the Materials Project or the Crystallography Open Database and relaxing it with the learned potential PET-OMat", "space_group": "I4/m", "cell": {"a": 7.561, "c": 10.951}, "sites": [["Rb", "4d", 0, 0.5, 0.25], ["Se", "2a", 0, 0, 0], ["Br", "8h", 0.2218, 0.2639, 0], ["Cl", "4e", 0, 0, 0.2223]]}}, "values": {"formation_energy_eV_per_atom": -1.169, "energy_above_hull_meV_per_atom": 4, "cohesive_energy_eV_per_atom": 2.6, "band_gap_eV": 1.94, "gap_is_direct": false, "least_direct_gap_eV": 2.35, "density_g_per_cm3": 3.89, "volume_Å3_per_atom": 30.36, "magnetic_order": "none", "dimensions_of_bonding": 3, "is_polar": false, "nearest_neighbours_Å": {"Se–Cl": 2.42, "Se–Br": 2.58, "Rb–Br": 3.63}, "neighbours": {"Rb": "8 Br at 3.63 Å and 4 Cl at 3.66 Å [RbBr₈Cl₄ cuboctahedron]", "Se": "2 Cl at 2.42 Å and 4 Br at 2.58 Å [SeCl₂Br₄ octahedron]", "Br": "1 Se at 2.58 Å and 4 Rb at 3.63 Å", "Cl": "1 Se at 2.42 Å and 4 Rb at 3.66 Å"}, "lowest_mixture_of_other_formulas": [{"formula": "Rb2SeBr6", "space_group": "Fm-3m", "share_of_atoms": 0.667, "formation_energy_eV_per_atom": -1.057, "structure_is_by_analogy": true}, {"formula": "Rb2SeCl6", "space_group": "Fm-3m", "share_of_atoms": 0.333, "formation_energy_eV_per_atom": -1.407, "structure_is_from": "the Materials Project"}], "energy_above_that_mixture_meV_per_atom": 4}, "notes_on_the_results": {"notes": ["DFT reaches this structure both by itself and after a learned potential has taken the relaxation's first steps. No distortion of lower symmetry was looked for, except any that an order of spins or orbitals brings, so the crystal may be unstable against one.", "The crystal's relaxation began in space group I4/m with 9 atoms in the primitive cell, and ended within 0.03 Å of the higher symmetry of space group I4/mmm.", "The relaxed crystal is itself among the listed phases, one from Alexandria.", "No moments survive from a start with parallel spins.", "The band gap is indirect, from Γ to the zone-boundary point k = (0.5, 0, 0.5). The least direct gap lies at the zone-boundary point k = (0.5, 0, 0.5). Here k is in the reciprocal axes of the conventional cell."], "on_the_method": {"known_error": "On compounds with a large volume per atom in our tests, it missed measured formation enthalpies by 0.06 eV per atom and volumes by 1.7% on average. Its competing phases and elements may have used any of our builds. Put on one zero, their energies agreed within 0.13 meV per atom in nine of ten, but about one magnetic run in fifty ended in another state."}}, "run_times": {"relaxation_and_ground_state": ["The learned potential PET-MAD, first guess at the structure, which DFT may not use (9 atoms): 15 s on 4 vCPUs (Intel Xeon).", "r²SCAN+rVV10 single point, 3 runs (9 atoms): from 6 s (3×3×3 k-mesh, spin-polarised) to 8 s (5×5×5 k-mesh) on 4 vCPUs (AMD EPYC), summing to 20 s.", "r²SCAN+rVV10 relaxation, 3 runs (9 atoms, 3×3×3 k-mesh): from 8 s (2 steps) to 15 s (6 steps) on 4 vCPUs, summing to 38 s.", "r²SCAN+rVV10 single point with band energies, 4 runs (9 atoms, 75 k-points): from 8 s (bands at 10 k-points) to 13 s (bands at 38 k-points) on 4 vCPUs, summing to 38 s.", "Together these used 7.4 vCPU-minutes."]}}